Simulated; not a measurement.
{"formula": "C16H14K2N6O5", "space_group": "C2", "property": "band gap", "method": {"name": "HSE06, without phonons or spin–orbit coupling, but for the values that name the coupling", "program": "dft"}, "notes": ["HSE06's band edges were sought on its k-mesh, at points where the ground state's bands lie at or near their edges, and where its own levels pointed to a narrower gap. So a place that symmetry doesn't fix is usually taken from those bands, and is only rough.", "Coordinates of k are in the reciprocal axes of the conventional cell."], "values": {"band_gap_eV": 4.1, "gap_type": "indirect", "valence_top_at": "zone-boundary point k = (0.5, 0.5, −0.5)", "conduction_bottom_at": "zone-boundary point k = (1, 0, 0)", "least_direct_gap_eV": 4.35, "least_direct_gap_at": "near k = (1, 0.2, 0)", "band_gap_with_spin_orbit_eV": 4.1}, "structure": {"cell": {"a": 11.877, "b": 4.532, "c": 17.212, "beta": 106.69}, "sites": [["K", "4c", 0.1185, -0.0122, 0.9302], ["C", "4c", 0.0072, 0.7116, 0.3872], ["C", "4c", 0.0297, 0.8861, 0.3263], ["C", "4c", 0.0978, 0.5344, 0.4312], ["C", "4c", 0.1403, 0.8798, 0.312], ["C", "4c", 0.1925, 0.9543, 0.1283], ["C", "4c", 0.212, 0.1414, 0.2056], ["C", "4c", 0.2085, 0.5306, 0.4161], ["C", "4c", 0.2326, 0.7027, 0.3564], ["O", "2a", 0, 0.3696, 0], ["O", "4c", 0.1082, 0.7758, 0.1118], ["O", "4c", 0.2365, 0.5003, 0.9119], ["N", "4c", 0.021, 0.1909, 0.228], ["N", "4c", 0.0404, 0.0805, 0.7274], ["N", "4c", 0.1301, 0.0757, 0.2508], ["H", "4c", 0.0485, 0.5034, 0.0409], ["H", "4c", 0.0779, 0.7132, 0.6014], ["H", "4c", 0.0848, 0.3916, 0.4784], ["H", "4c", 0.2024, 0.374, 0.1886], ["H", "4c", 0.1835, 0.1964, 0.6567], ["H", "4c", 0.1987, 0.6042, 0.7557], ["H", "4c", 0.2239, 0.8877, 0.547]], "relaxed_in": "r²SCAN+rVV10", "starting_structure": "a measured one from the Crystallography Open Database"}, "ground_state": {"method": "r²SCAN+rVV10", "program": "dft", "energy_above_hull_meV_per_atom": 212, "band_gap_eV": 3.27, "magnetic_order": "none"}, "notes_on_the_results": {"notes": ["Spin–orbit coupling doesn't change the gap in r²SCAN on this structure, and so is taken not to change HSE06's.", "The remaining notes are on the crystal's structure and ground state.", "Its volume ends 7% smaller than in the measured structure from which it began. The calculation leaves out thermal and zero-point expansion."], "on_the_method": {"known_error": "In our tests on crystals other than halides to which it gave 4 to 6 eV, HSE06 missed 14 measured band gaps by 0.4 eV on average, nearly always too narrow, and 28 edges of absorption by as much, either way."}}, "run_times": {"this_property": ["HSE06 single point with band energies (43 atoms, 15 k-points, bands at 6 k-points): 54 s on 16 vCPUs (AMD EPYC).", "r²SCAN single point (43 atoms, 25 k-points): 20 s on 4 vCPUs (AMD EPYC).", "r²SCAN single point (43 atoms, 120 k-points): 19 s on 16 vCPUs (AMD EPYC).", "r²SCAN single point with band energies, 2 runs (43 atoms, 25 k-points): 17 s (bands at 47 k-points) and 19 s (bands at 41 k-points) on 16 vCPUs (AMD EPYC).", "r²SCAN+SOC single point with band energies (43 atoms, 25 k-points, with a search for the band edges over many further k-points): 66 s on 16 vCPUs (AMD EPYC).", "Together these used 48 vCPU-minutes.", "Of these, the runs added for a study of the band edges with spin–orbit coupling (methods run: r²SCAN, r²SCAN+SOC) used 34 vCPU-minutes.", "A calculation may also rest on runs that weren't added for it."]}}